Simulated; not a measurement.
{"formula": "BaAg2GeSe4", "space_group": "I222", "property": "point defect", "of": {"defect": "Cr on Ge's site"}, "method": {"name": "DD-RSH-CAM supercell at one k-point, with the atoms held where r²SCAN+rVV10 left them after a search in PBEsol, and corrected for its size", "program": "Our DFT code for the hybrid's energies, with VASP 6.6.1 for the search and the defect's orbitals, our DFT code for the band gap and the permittivities, and pydefect 0.10.1 for the correction", "known_error": "Only four levels of V to Ni in semiconductors were checked, which were 0.5 eV from measured ones on average and up to 1.2. Those checks against measurement, and any on this hybrid's levels in the notes, took its energies from VASP, and weren't repeated with our DFT code's, which are used here."}, "notes": ["Those differ slightly, which adds to the error of any difference between the runs, and can by itself fail a check.", "Where Cr has a partly filled d or f shell, its levels are less sure, since its structures and spins are r²SCAN's, and a hybrid too can misplace such a shell.", "Only the nearest neighbours are listed, so longer bonds may be left out.", "The remaining notes are on the crystal's structure and ground state.", "r²SCAN+rVV10 puts Cu's and Ag's filled d levels too high, so such a compound's gap is typically 0.6 to 1.1 eV too narrow, and can close."], "caution": "Some of these results are doubtful; see the notes after them.", "structure": {"cell": {"a": 7.05, "b": 7.276, "c": 8.221}, "sites": [["Ag", "4i", 0, 0, 0.3148], ["Ba", "2b", 0.5, 0, 0], ["Ge", "2d", 0, 0.5, 0], ["Se", "8k", 0.1927, 0.3081, 0.8377]], "relaxed_in": "r²SCAN+rVV10", "starting_structure": "a measured one from the Crystallography Open Database"}, "values": {"host_band_gap_eV": 1.32, "stable_charges": [0, -1, -2], "further_charges_may_be_stable": true, "transition_levels": [{"charges": "0/-1", "above_valence_band_eV": null, "below_conduction_band_eV": null}, {"charges": "-1/-2", "above_valence_band_eV": 0.59, "below_conduction_band_eV": 0.73}]}, "ground_state": {"method": "r²SCAN+rVV10", "program": "our DFT code", "energy_above_hull_meV_per_atom": 0, "magnetic_order": "none"}, "notes_on_the_results": {"notes": ["Charges from +2 to −4 were calculated, in a supercell of 48 atoms whose images lie 11.0 Å apart. There, at one mean-value k-point, away from Γ, VASP relaxed 39 defect structures with PBEsol, and then, with r²SCAN+rVV10, the best at each charge that the defect held. A relaxation stops, often at its first step in the second functional, once it is predicted to gain under 4 meV more in the first or 8 meV in the second, and that gain is counted. One that runs out of steps may have up to 50 meV left. The size correction (after Kumagai and Oba) uses a static permittivity of 10.3 to 14.1 by axis, from our DFT code's perturbation theory with r²SCAN. That functional gives this crystal a direct gap of only 0.42 eV, so the permittivity is a rough one, from a coarse k-mesh that avoids the points of high symmetry.", "VASP then ran DD-RSH-CAM on four of the defect's structures and on the perfect cell, with the atoms held. Those are the states that were stable in r²SCAN or might become so, and the hybrid hasn't tested any other charge. The valence-band top is the perfect cell's highest level, moved by r²SCAN's step from its k-point to the true top, and the gap of 1.3 eV is DD-RSH-CAM's by our DFT code. DD-RSH-CAM's share of exact exchange falls from 100% at short range to 14% at long range, which is the inverse of the crystal's electronic permittivity, and is half way between at 0.4 Å. Our DFT code then ran each of VASP's DD-RSH-CAM supercells again, with its own PAW files, starting from VASP's spins, and sought no other spin. The hybrid's energies and forces, the potentials for its size corrections and the perfect cell's levels are all our DFT code's. VASP's runs give only the shapes and heights of the defect's orbitals, which decide whether a state counts, and the atoms' shares of the spin.", "As the Fermi level rises through the gap, the defect's charge goes from 0 to −1, then −2. (0/−1) isn't settled: at a charge of 0, a further hole may well be held like the one before it, but this method can't show by how much. (−1/−2) lies 0.59 eV above the valence-band top and 0.73 eV below the conduction-band bottom. It isn't known whether the defect can turn positive.", "At a charge of −1, with three unpaired electrons and 89% of the atoms' spin on one Cr, it has 4 Se at 2.41 Å, where Ge had 4 Se at 2.36 Å. At a charge of −2, with four unpaired electrons and 97% of the atoms' spin on one Cr, it has 4 Se at 2.47 Å, where Ge had 4 Se at 2.36 Å.", "At a charge of 0, DD-RSH-CAM leaves a force of 1.3 eV/Å, net of any in the perfect cell, on an atom of a localised state that misses being stable by 0.20 eV, so that state might gain up to some tenths of an eV by relaxing.", "Where this defect's charge is −3, an atom has left its site, or a carrier lies some way off, so the defect has no clear centre. The size correction's point charge is then put at whichever of several places, among the defect's parts, makes the correction largest. One point charge describes so extended a defect only roughly, so that energy and its levels are less sure.", "These further numbers aren't settled. By DD-RSH-CAM's own states, at 0, −1, −2 and −3, (0/−1) lies 0.17 eV inside the valence band. The energy of so spread a hole depends on the cell. At its one k-point, the perfect crystal's highest filled level lies 0.42 eV below the valence-band top, and the hole gains up to 0.24 eV by exchange with itself."]}, "run_times": {"this_property": ["Our DFT code, r²SCAN DFPT permittivity and Born charges with their ground state (8 atoms, 192 k-points, further k-points of its own for the field's response): 75 s on 16 vCPUs (AMD EPYC).", "Our DFT code, RPA@r²SCAN dielectric matrix at one q-point with its ground state (8 atoms, 4 k-points, 880 empty bands, 150 eV screening cutoff): 21 s on 16 vCPUs (AMD EPYC).", "Our DFT code, DD-RSH-CAM single point (8 atoms, 4×4×4 k-mesh): 58 s on 16 vCPUs (AMD EPYC).", "Our DFT code, DD-RSH-CAM's screened stand-in single point with band energies (8 atoms, 4×4×4 k-mesh, bands at 1 k-point): 73 s on 16 vCPUs (AMD EPYC).", "Our DFT code, r²SCAN single point, 2 runs (8 atoms): 8 s (4×4×4 k-mesh) and 15 s (192 k-points) on 4 vCPUs (AMD EPYC).", "Our DFT code, r²SCAN single point with band energies, 3 runs (8 atoms): from 12 s (108 k-points, bands at 4 k-points) to 30 s (108 k-points, bands at 95 k-points) on 4 vCPUs (AMD EPYC), summing to 55 s.", "Our DFT code, HSE06 single point with band energies (8 atoms, 4×4×4 k-mesh, bands at 1 k-point): 70 s on 16 vCPUs (AMD EPYC).", "Our DFT code, HSE06 single point (8 atoms, 4×4×4 k-mesh): 31 s on 16 vCPUs (AMD EPYC).", "Our DFT code, r²SCAN DFPT permittivity and Born charges with their ground state (8 atoms, 45 k-points): 7.3 min on 4 vCPUs (AMD EPYC).", "Our DFT code, r²SCAN DFPT Γ-point phonons with their ground state (8 atoms, 45 k-points): 8.6 min on 16 vCPUs (AMD EPYC).", "pydefect, finite-size charge corrections, 45 runs: 2 to 4 s each on 4 vCPUs, summing to 1.7 min.", "Our DFT code, DD-RSH-CAM single point of a supercell, 5 runs (48 atoms, 1 k-point): from 7.3 min to 35 min (spin-polarised) on 4 vCPUs (Intel Xeon), summing to 2.0 h.", "Its runs, timed or not, include those on the perfect crystal, and the semilocal search for the defect's structures."]}}